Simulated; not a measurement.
{"title": "A matched pair for the selective deposition of Mo: Mo(CO)₆, with iPrOH as the inhibitor, on Mo(110) and on SiO₂", "precursor": "Mo(CO)₆ [hexacarbonylmolybdenum]", "inhibitor": "iPrOH [isopropanol]", "co-reactant": "H₂ [hydrogen]", "series": ["Selective deposition: Mo(CO)₆ [hexacarbonylmolybdenum], after each inhibitor, on two surfaces. The first is bare Mo(110), and the second is amorphous SiO₂ with 4.1 OH per nm²"], "method": "Plane-wave PAW DFT, on periodic slabs. Learned potentials quenched any glass and proposed the poses and paths, and r²SCAN+rVV10 refined the lowest, so it gives the structures, bond lengths and charges. The other functionals' energies are single points on those structures, with hybrids only where the slab has a gap. A lower pose or path may exist, and only a few sorts of first reaction were searched. On a layer those were up to three sorts at what is left of the surface, and one attack on the inhibitor.", "known_errors": "Such calculations failed our test of whether they predict a measured selectivity. A kinetic rule, which we fixed beforehand, turned their energies into a call of growth on one surface, on the other, or with no selectivity. It was right for 22 of 50 published cases (44%), where always saying “no selectivity” is right for 25. Of the 25 selective cases it got 6 and had 3 backwards, and it called 9 of the other 25 selective. Where all the functionals agreed it was right for 19 of 38. On 24 further cases it got 11, as does that same guess. This tests the slabs, the energies and that rule together, and says nothing of any one energy's accuracy. The simpler comparisons of rates that are given here weren't tested themselves, and neither they nor the methods' agreement should be read as a forecast of whether or where a film grows. Each surface is one small, ideal patch, which is taken to stay as it is. A rate is that of the most reactive site that was found, however scarce, so a face with few such sites can seem as reactive as one with many. Steps, grain boundaries, dirt, later reactions, the precursor's decomposition in the gas and the growth of nuclei are left out, so a ratio of first steps' rates isn't a film's selectivity. This method's transition states missed our check against measurements: r²SCAN+rVV10 put 18 of 19, mostly of small molecules on silicon and metals, lower against the gas than experiments do, and was off by 0.38 eV on average (76% of their mean size, or 3.7 decades in a rate at 250 °C), and rev-vdW-DF2 by 0.30 eV (59%). A second check judged r²SCAN+rVV10's mean errors by pass marks that we fixed beforehand. Its measurements are mostly of small molecules, and its desorptions mostly of weakly bound ones, near 200 K. The 55 free-energy barriers to desorption from metals were 22% off, mostly too high, which passes, but is no better than guessing one value for all (rev-vdW-DF2 was 30% off, mostly too low, and misses). Without Au and Ag r²SCAN+rVV10's error is 32%, which would miss. The 31 on bare oxides and graphite were 18% off, which passes (rev-vdW-DF2 was 29% off, and misses). The 20 prefactors of desorption were 1.5 decades off, mostly too high, which only just passes, but is no better than guessing one value for all. The 16 free-energy barriers to a first reaction on metals were 26% off, mostly too low, which misses (rev-vdW-DF2 was 26% off, mostly too low, and misses). The 14 free-energy barriers to a layer's decomposition on metals were 51% off, mostly too high, which misses, and is no better than guessing one value for all (rev-vdW-DF2 was 50% off, and misses). The worst was four times too high, in a perfect layer that left its fragments no free site, and 3 more layers gave no value. The 10 chances that a precursor reacts at a collision were 4.2 decades off, too high in 8, which misses, and is no better than guessing one value for all (rev-vdW-DF2 was 4.0 decades off, too high in 8, and misses). About half of those references are our estimates from the dose that saturates a face, whereas the calculation is for its best site. The 12 chances that H₂ or CH₄ reacts at a collision with a metal were 1.6 decades off, too high in 12, which passes (rev-vdW-DF2 was 1.0 decades off, too high in 10, and passes). The 43 full layers' densities were 27% off, which misses. On metals the outcome was right for 42 of 43 molecules that react on heating, and 18 of 27 that leave whole, which misses. Another 5 of its slowest cases hadn't ended. No rate was checked for a precursor of Mo, Ru or Hf, on a native oxide, or for any precursor on a layer. The SiO₂ slab isn't in its lowest form. The values here count from the slab as it was prepared, unless they say otherwise.", "definitions": "Energies are electronic ones, in eV, with no zero-point term. A binding energy, a top and a reaction energy count from the surface and the molecule apart, and are negative where they lie lower. A reaction's top is its highest saddle, or what stands in for one, and its products may lie higher still. Its barrier is that top above the whole molecule's bound state, as it's given. No barrier was searched between that state and the gas or a path's start, so the desorption barrier is taken as the binding's size. A reaction's values are those of the site where its path was followed, and its product may lie lower at another. A table of the fastest reaction's rates takes each method's own fastest at each temperature. But on a layer each reaction's way in from the gas was followed too, and gives the top where it's the harder step. A layer's loss counts from the intact layer, with any co-reactant apart. It's that of one of the better-held molecules, so a weaker one may go sooner, and the last ones later. A method that has no value for it is given r²SCAN+rVV10's in the fates. Those and the uptakes are a freshly dosed layer's, before any co-reactant. A star marks what is bound to the surface, and ·H a molecule or ligand that has taken up a hydrogen.", "rates": {"about": "Rates are by transition-state theory, from each named method's energies on r²SCAN+rVV10's structures, with a value for each temperature. The spread is the range of the methods' logarithms. rev-vdW-DF2 and optB88-vdW are close kin, so their agreement shows little. Gases are ideal, with their translation, rigid rotation, symmetry number and spin. Calculated vibrations are r²SCAN+rVV10's harmonic ones, of the whole molecule and of the surface's light atoms that it engages. A small imaginary one counts as real, and any under 50 cm⁻¹ is raised to that. Estimated vibrations come from a rule of ours, which turns a gas's rigid motions into soft vibrations and is fitted to calculated ones, so their prefactors are only typical ones. On 919 calculated states, most of them outside that fit, it misses the free energy's thermal part by 12% on average (about 13-fold in a rate at 280 °C), and by far more with bulky ligands, so it's shifted to match a like calculated state where there is one. For a bulky precursor that is bonded or reacting on an insulator's layer, that shift instead comes from fits of ours to how tightly its structure is held, made on about 4,000 calculated states. With each face left out in turn, they miss those states' thermal part by 5% on average (about threefold in a rate at 250 °C). They're less sure in the most crowded states, and at a top that is no saddle. On a conductor's layer the same fits are used, and are less sure, since they were made on insulators. They're corrected there by half of their mean miss on the clean face, for that precursor or else for others. Every site is taken to cover 0.2 nm², to match the calculated one, to ignore its neighbours and to trap each molecule that strikes it while it's empty. Desorption follows from that by detailed balance. “At once” marks a constant over kT/h, about 10¹³ s⁻¹, where this theory fails and no spread is given. A reaction's rate is how fast an unreacted site is converted for good, if that were its only reaction. A product can fall back until its by-product leaves, or until a further step uses it up, which is assumed to take a second. Only the time that a site spends unreacted is counted, so a rate can exceed that step's. A reaction with no barrier, whose product lies below the bound molecule, is taken straight from the gas, with no wait as that molecule, so its rate is an upper limit. A layer's group that leaves as a molecule counts as lost only once it's in the gas. An H atom that splits off an arriving molecule on a metal is assumed not to return. The rate includes the wait for a molecule, so it can't exceed the collisions, and methods that all reach that limit may still differ on the barrier. Tunnelling, other conformers and a weakly bound molecule's free gliding are left out, so the spread isn't the whole error. These are single steps on an ideal face, and not rates of growth.", "celsius": [150, 250, 350], "pressures_Pa": {"precursor": 10, "inhibitor": 100, "co-reactant": 100}}, "surfaces": {"Mo(110)": {"is": "bare Mo(110)", "work_function_eV": {"r²SCAN+rVV10": 4.74}}, "SiO₂": {"is": "amorphous SiO₂ with 4.1 OH per nm²", "note": "This is one patch of 1.5 nm² of one glass, whose sites differ from each other and from other patches'. It has strained small rings, and hollows about 5 Å deep.", "slab's_band_edges_from_the_vacuum_eV": {"r²SCAN+rVV10": {"highest_filled": -8.15, "lowest_empty": -1.93}, "HSE06-D3(BJ)": {"highest_filled": -9.09, "lowest_empty": -1.75}}}}, "precursor_on_the_clean_surfaces": {"Mo(110)": {"cell": "1.12 nm², 64 atoms before the gas, 3×3 k-points and 540 eV", "doubts": ["Some of these results are doubtful; see the notes after them."], "whole_molecule": {"held_by": "9 bonds between its C and the face's Mo, 4 bonds between its Mo and the face's Mo and 5 bonds between its O and the face's Mo", "shortest_distances_Å": {"its C to the face's Mo": 2.02, "its Mo to the face's Mo": 2.69, "its O to the face's Mo": 2.12}, "its_most_stretched_bond": "Mo–C, by 22%", "bader_charge_of_the_bound_molecule_e": -3.18, "binding_energy_eV": {"r²SCAN+rVV10": -5.35, "rev-vdW-DF2": -4.77, "optB88-vdW": -4.51, "spread": "0.84 eV (16%)"}, "vibrations": "calculated", "desorption": {"log10_prefactor_per_second_at_250_C": 20.0, "log10_rate_constant_per_second": {"r²SCAN+rVV10": [-44.3, -32.0, -23.7], "rev-vdW-DF2": [-37.4, -26.4, -19.0], "optB88-vdW": [-34.3, -23.9, -16.9], "spread": [10.0, 8.1, 6.8]}}}, "fastest_reaction_by_r²SCAN+rVV10_at_250_C": {"equation": "Mo(CO)₆ → Mo(CO)₅* + CO*", "doubts": ["Some of these results are doubtful; see the notes after them."], "sort": "scission of its Mo–CO bond", "lengths_at_its_top_Å": {"Mo–C, parting": 2.7}, "bader_charge_of_the_gas's_atoms_at_its_end_e": -3.06, "reaction_energy_eV": {"r²SCAN+rVV10": -5.92, "rev-vdW-DF2": -5.3, "optB88-vdW": -5.03, "spread": "0.89 eV (15%)"}, "vibrations": "calculated", "log10_prefactor_per_second_at_250_C": 12.5, "notes_on_the_results": {"doubts": ["One of its bonds parts where no saddle was located, so its saddle is that of another stage.", "Its reaction energy is that of a lower form of the product, to which no way was calculated."]}}, "notes_on_the_results": {"doubts": ["The bound molecule has a bond far longer than in the gas (Mo–C, by 22%), so it's only loosely called whole."]}}, "SiO₂": {"cell": "1.45 nm², 101 atoms before the gas, 1×1 k-points and 540 eV", "whole_molecule": {"held_by": "2 hydrogen bonds between its O and the face's H", "shortest_distances_Å": {"its O to the face's H": 1.9}, "bader_charge_of_the_bound_molecule_e": 0.0, "binding_energy_eV": {"r²SCAN+rVV10": -0.76, "rev-vdW-DF2": -0.64, "optB88-vdW": -0.95, "HSE06-D3(BJ)": -0.89, "ωB97M-V": -0.78, "spread": "0.31 eV (41%)"}, "vibrations": "calculated", "desorption": {"log10_prefactor_per_second_at_250_C": 17.6, "log10_rate_constant_per_second": {"r²SCAN+rVV10": [9.9, 11.4, 12.3], "rev-vdW-DF2": [11.3, 12.5, "at once"], "optB88-vdW": [7.5, 9.5, 10.8], "HSE06-D3(BJ)": [8.3, 10.1, 11.3], "ωB97M-V": [9.6, 11.1, 12.2], "spread": [3.8, 3.0, null]}}}, "fastest_reaction_by_r²SCAN+rVV10_at_250_C": {"equation": "Mo(CO)₆ → Mo(CO)₅* + CO", "sort": "loss of its CO to the gas", "lengths_at_its_top_Å": {"Mo–C, parting": 3.02, "Mo–O, forming": 2.88}, "reaction_energy_with_the_by_product_in_the_gas_eV": {"r²SCAN+rVV10": 0.25, "rev-vdW-DF2": 0.41, "optB88-vdW": 0.06, "HSE06-D3(BJ)": 0.16, "ωB97M-V": 0.05, "spread": "0.36 eV (144%)"}, "desorption_barrier_of_the_by_product_eV": {"r²SCAN+rVV10": 0.11, "rev-vdW-DF2": 0.09, "optB88-vdW": 0.14, "HSE06-D3(BJ)": 0.12, "ωB97M-V": 0.11, "spread": "0.05 eV (45%)"}, "vibrations": "calculated", "log10_prefactor_per_second_at_250_C": 13.3}}}, "inhibitor_on_the_clean_surfaces": {"Mo(110)": {"cell": "1.12 nm², 64 atoms before the gas, 3×3 k-points and 540 eV", "whole_molecule": {"held_by": "2 bonds between its O and the face's Mo", "shortest_distances_Å": {"its O to the face's Mo": 2.34}, "its_most_stretched_bond": "C–O, by 4%", "bader_charge_of_the_bound_molecule_e": -0.05, "binding_energy_eV": {"r²SCAN+rVV10": -1.21, "rev-vdW-DF2": -1.03, "optB88-vdW": -1.08, "spread": "0.18 eV (15%)"}, "vibrations": "calculated", "desorption": {"log10_prefactor_per_second_at_250_C": 16.8, "log10_rate_constant_per_second": {"r²SCAN+rVV10": [3.5, 6.1, 7.8], "rev-vdW-DF2": [5.6, 7.8, 9.2], "optB88-vdW": [5.0, 7.3, 8.8], "spread": [2.1, 1.7, 1.4]}}}, "fastest_reaction_by_r²SCAN+rVV10_at_250_C": {"equation": "iPrOH → OiPr* + H*, by O–H scission", "sort": "scission of its O–H bond", "lengths_at_its_top_Å": {"O–H, parting": 1.18}, "bader_charge_of_the_gas's_atoms_at_its_end_e": -1.14, "vibrations": "calculated", "log10_prefactor_per_second_at_250_C": 13.0}, "other_reactions": [{"equation": "iPrOH → C₃H₇O* + H*, by C–H scission", "doubts": ["Some of these results are doubtful; see the notes after them."], "notes_on_the_results": {"doubts": ["Its reaction energy is that of a lower form of the product, to which no way was calculated."]}}]}, "SiO₂": {"cell": "1.45 nm², 101 atoms before the gas, 1×1 k-points and 540 eV", "whole_molecule": {"held_by": "1 hydrogen bond between its O and the face's H and 1 hydrogen bond between its H and the face's O", "shortest_distances_Å": {"its O to the face's H": 1.59, "its H to the face's O": 1.89}, "bader_charge_of_the_bound_molecule_e": 0.05, "binding_energy_eV": {"r²SCAN+rVV10": -1.09, "rev-vdW-DF2": -1.05, "optB88-vdW": -1.22, "HSE06-D3(BJ)": -1.11, "ωB97M-V": -1.06, "spread": "0.17 eV (16%)"}, "vibrations": "calculated", "desorption": {"log10_prefactor_per_second_at_250_C": 17.3, "log10_rate_constant_per_second": {"r²SCAN+rVV10": [5.5, 7.8, 9.3], "rev-vdW-DF2": [5.9, 8.1, 9.6], "optB88-vdW": [3.9, 6.5, 8.2], "HSE06-D3(BJ)": [5.2, 7.5, 9.1], "ωB97M-V": [5.8, 8.0, 9.5], "spread": [2.0, 1.6, 1.4]}}}, "fastest_reaction_by_r²SCAN+rVV10_at_250_C": {"equation": "OH* + iPrOH → OiPr* + H₂O", "sort": "condensation of its O–H with the face's O–H group", "lengths_at_its_top_Å": {"O–H, parting": 1.16, "Si–O, forming": 1.79, "H–O, forming": 1.2}, "reaction_energy_with_the_by_product_in_the_gas_eV": {"r²SCAN+rVV10": -0.15, "rev-vdW-DF2": -0.14, "optB88-vdW": -0.22, "HSE06-D3(BJ)": -0.16, "ωB97M-V": -0.19, "spread": "0.08 eV (53%)"}, "desorption_barrier_of_the_by_product_eV": "The products lie under 0.1 eV higher apart than where the path ended, which may be a strained state.", "vibrations": "calculated", "log10_prefactor_per_second_at_250_C": 11.5}, "other_reactions": [{"equation": "iPrOH → OiPr* + H*, by O–H scission, opening one of the face's Si–O bonds", "doubts": ["Some of these results are doubtful; see the notes after them."], "notes_on_the_results": {"doubts": ["At 250 °C its product mostly falls back.", "A stretch of its way has no located saddle, and a higher one may lie there.", "A path with a saddle 0.37 eV lower was passed over, for its poorer product or its other stages."]}}]}}, "inhibitor_layers": {"Mo(110)": {"form": "a layer of C₃H₇O from iPrOH, held by O–Mo bonds (iPrOH → C₃H₇O* + ½ H₂)", "height_Å": 4.6, "bonds_to_the_face": {"O–Mo": {"for_each_molecule": 3.0, "mean_Å": 2.21}}, "share_of_the_face_hidden_from_above": 0.89, "widest_opening_from_above_Å": 1.2, "widest_opening_with_one_missing_Å": 3.2, "energy_of_adding_the_first_eV": {"r²SCAN+rVV10": -2.12, "rev-vdW-DF2": -1.96, "optB88-vdW": -2.04, "spread": "0.16 eV (8%)"}, "loss_by_heat": {"doubts": ["Some of these results are doubtful; see the notes after them."], "vibrations": "calculated and estimated", "log10_rate_of_crossing_its_top_per_molecule_per_second": {"r²SCAN+rVV10": [4.1, 5.9, 7.1], "rev-vdW-DF2": [5.7, 7.2, 8.2], "optB88-vdW": [5.9, 7.3, 8.3], "spread": [1.8, 1.4, 1.2]}, "notes_on_the_results": {"doubts": ["By r²SCAN+rVV10 at 250 °C its product mostly falls back, so its rate of crossing is an upper limit on its decomposing by this path.", "In C₃H₇O* → C₃H₇* + O* nothing was followed to the gas. Its products lie where the path ended, which may be far above their lowest places. So the molecule may decompose nearly as fast as it crosses that top.", "The layer is crowded, in that its weakest molecule gains 0.5 eV less than a lone one in r²SCAN+rVV10. Any one molecule's loss can relieve that, so a fast loss may only thin the layer."]}}, "loss_by_H₂": {"equation": "C₃H₇O* + H₂ → iPrOH + H*", "doubts": ["Some of these results are doubtful; see the notes after them."], "reaction_energy_with_the_by_product_in_the_gas_eV": {"r²SCAN+rVV10": 0.77, "rev-vdW-DF2": 0.72, "optB88-vdW": 0.93, "spread": "0.21 eV (27%)"}, "vibrations": "calculated", "log10_rate_per_molecule_per_second": {"r²SCAN+rVV10": [-11.3, -6.4, -3.1], "rev-vdW-DF2": [-9.2, -4.9, -1.9], "optB88-vdW": [-9.8, -5.2, -2.2], "spread": [2.1, 1.5, 1.2]}, "notes_on_the_results": {"doubts": ["One of its bonds parts where no saddle was located, so its saddle is that of another stage.", "The layer is crowded, in that its weakest molecule gains 0.5 eV less than a lone one in r²SCAN+rVV10. Any one molecule's loss can relieve that, so a fast loss may only thin the layer."]}}}, "SiO₂": {"form": "a layer of C₃H₇O and H from iPrOH, held by O–Si bonds, in which each molecule has opened one of the face's own bonds (iPrOH → C₃H₇O* + H*)", "doubts": ["Some of these results are doubtful; see the notes after them."], "molecules_in_the_cell": 2, "molecules_per_nm2": 1.4, "height_Å": 3.8, "bonds_to_the_face": {"O–Si": {"for_each_molecule": 1.0, "mean_Å": 1.61}}, "hydrogen_bonds": {"the face's O–H to its O": {"for_each_molecule": 0.5, "mean_Å": 1.75}}, "share_of_the_face_hidden_from_above": 0.33, "widest_opening_from_above_Å": 7.3, "widest_opening_with_one_missing_Å": 10.6, "face's_protons_left_in_the_cell": {"O–H": 8}, "energy_of_adding_the_first_eV": {"r²SCAN+rVV10": -1.43, "rev-vdW-DF2": -1.35, "optB88-vdW": -1.52, "HSE06-D3(BJ)": -1.41, "ωB97M-V": -1.42, "spread": "0.17 eV (12%)"}, "notes_on_the_results": {"doubts": ["By r²SCAN+rVV10 this form wouldn't be taken up in 100 s at 100 Pa and then stay for a second, between 100 and 300 °C, so the layer may not form.", "The layer that we call full hides 33% of the face, not counting the face's own groups, and has an opening 7.3 Å wide. One more molecule can be added, and only our criterion on its energy stops the layer there.", "Its first molecule's energy is -1.43 eV in r²SCAN+rVV10, where the separate calculation of its reactions on the clean face gave -0.89, at another site or in another pose or cell.", "The layer with a hole lies 0.8 eV above the best packing of as many molecules, and one of its face's atoms is 3.2 Å from its place on the clean face. So the hole may be more reactive than a site that was never filled."]}}}, "precursor_on_a_full_layer": {"Mo(110)": {"note": "These take the layer as given, though r²SCAN+rVV10 doesn't show it to stay at 150 or 250 or 350 °C.", "cell": "1.54 nm², with 154 atoms in the slab and its layer, 2×2 k-points and a cutoff of 540 eV", "whole_molecule": {"held_by": "no bond or hydrogen bond, going by distances", "shortest_distances_Å": {"its O to the face's Mo": 3.57}, "height_of_its_Mo_above_the_undisturbed_layer's_highest_heavy_atom_Å": 2.9, "bader_charge_of_the_bound_molecule_e": -0.14, "binding_energy_eV": {"r²SCAN+rVV10": -0.36, "rev-vdW-DF2": -0.25, "optB88-vdW": -0.51, "spread": "0.26 eV (72%)"}, "vibrations": "estimated", "desorption": {"log10_rate_constant_per_second": {"r²SCAN+rVV10": ["at once", "at once", "at once"], "rev-vdW-DF2": ["at once", "at once", "at once"], "optB88-vdW": [11.7, 12.6, "at once"]}}}, "reactions": "No attack on the inhibitor was searched, since none of the usual sorts suits it and this precursor. The products of scission of its Mo–CO bond didn't keep their bonds as DFT relaxed them."}, "SiO₂": "It wasn't calculated, since this layer isn't shown to stay at any of these temperatures, by any of the methods."}, "precursor_on_a_layer_with_one_molecule_missing": {"Mo(110)": {"note": "These take the layer as given, though r²SCAN+rVV10 doesn't show it to stay at 150 or 250 or 350 °C.", "cell": "1.54 nm², with 143 atoms in the slab and its layer, 2×2 k-points and a cutoff of 540 eV", "not_searched": ["No further reaction was searched, since in the learned potential the precursor reacts freely with the face itself."], "whole_molecule": {"held_by": "bonding of its O to the face's Mo", "shortest_distances_Å": {"its O to the face's Mo": 2.32}, "height_of_its_Mo_above_the_undisturbed_layer's_highest_heavy_atom_Å": 2.0, "bader_charge_of_the_bound_molecule_e": -0.28, "binding_energy_eV": {"r²SCAN+rVV10": -0.54, "rev-vdW-DF2": -0.38, "optB88-vdW": -0.63, "spread": "0.25 eV (46%)"}, "vibrations": "estimated", "desorption": {"log10_prefactor_per_second_at_250_C": 17.0, "log10_rate_constant_per_second": {"r²SCAN+rVV10": [10.9, 12.1, 12.9], "rev-vdW-DF2": [12.8, "at once", "at once"], "optB88-vdW": [9.9, 11.2, 12.2], "spread": [2.9, null, null]}}}, "other_reactions": [{"equation": "Mo(CO)₆ → its products* (Mo–C parted)", "doubts": ["Some of these results are doubtful; see the notes after them."], "r²SCAN+rVV10": {"reaction_energy_eV": -4.78}, "notes_on_the_results": {"doubts": ["No barrier was found.", "That nothing hinders its way from the gas is the learned potential's finding alone.", "The search moved inhibitors by up to 1.8 Å across the face, and the energies include that. No barrier to those moves was calculated, so the layer may block more than this shows."]}}]}, "SiO₂": "It wasn't calculated, since this layer isn't shown to stay at any of these temperatures, by any of the methods."}, "comparison": {"about": "These are calculated steps on ideal slabs, and no forecast of whether or where a film grows, even where the methods agree. A rule that we built on such steps called 22 of 50 published cases of selective deposition rightly (44%), where always saying “no selectivity” gets 25. What follows comes from the same states as the rates above. The precursor's uptake is how often an empty site gains it for at least a second. Where the bound molecule stays that long, every collision is assumed to count, less any that a calculated saddle before that state turns back. Otherwise it's the collisions times the chance of its likeliest reaction that leaves its central atom there. It has a range where a product can fall back or carry that atom off, or where the whole molecule, if it ignored its neighbours, would fill most sites but leaves within a second, as the further step that uses that state up takes a second or no time. Where r²SCAN+rVV10 has a by-product leave within that second, its calculated exit is the further step, and gives no range. By our own criterion the inhibitor stays where a lone molecule takes the layer's form within 100 s at 100 Pa, and then can't return to the gas within a second. A form that loses an H to a metal, or an acidic one to a bare metallic nitride's N or a metal's adsorbed O (whose hop to the metal is assumed), stays instead unless it's over 0.2 eV uphill in free energy, with that H adsorbed or gone as H₂ at 0.1 Pa, and always where we lack the H's energy. The layer is then taken to be complete, unless heat removes one of its molecules, or takes one over the top of a scission on a metal (other than a β hydrogen's), within a second, which may only thin it, and the precursor then has no rate. Nor has it where a form that wouldn't last crosses such a top, or loses one of two fragments other than H, sooner than it returns to the gas. Otherwise, where no form stays the surface is taken to be clean, though a few molecules may still break there, and where only another form does, whose layer wasn't calculated, the precursor has no rate. A layer is full by our own cut-off on what a further molecule gains, and a missing molecule's site is as it was before the inhibitor came. Further bonds, cross-links and reactions of a molecule's leftover ligands are left out, and only a few sorts of loss were searched. A form that has given off a by-product is assumed not to return, though on a hydroxylated oxide it might, by taking a neighbouring OH's proton.", "the_inhibitor's_fate": {"Mo(110)": {"r²SCAN+rVV10": ["thins or decomposes", "thins or decomposes", "thins or decomposes"], "rev-vdW-DF2": ["thins or decomposes", "thins or decomposes", "thins or decomposes"], "optB88-vdW": ["thins or decomposes", "thins or decomposes", "thins or decomposes"]}, "SiO₂": {"r²SCAN+rVV10": ["doesn't stay by the paths that were found", "doesn't stay by the paths that were found", "has no known fate (its layer's energies and a lone molecule's disagree)"], "rev-vdW-DF2": ["doesn't stay by the paths that were found", "doesn't stay by the paths that were found", "has no known fate (its layer's energies and a lone molecule's disagree)"], "optB88-vdW": ["doesn't stay by the paths that were found", "has no known fate (its layer's energies and a lone molecule's disagree)", "has no known fate (its layer's energies and a lone molecule's disagree)"], "HSE06-D3(BJ)": ["doesn't stay by the paths that were found", "doesn't stay by the paths that were found", "doesn't stay by the paths that were found"], "ωB97M-V": ["doesn't stay by the paths that were found", "doesn't stay by the paths that were found", "doesn't stay by the paths that were found"]}}, "log10_of_the_precursor's_uptake_on_Mo(110)_over_that_on_SiO₂": {"without the inhibitor": {"r²SCAN+rVV10": [9.9, 8.8, 8.1], "rev-vdW-DF2": [11.6, 10.3, 9.3], "optB88-vdW": [7.1, 6.6, 6.2], "spread": [4.5, 3.7, 3.1]}}, "at_250_C": {"without the inhibitor": "By r²SCAN+rVV10, on Mo(110) the precursor binds by 5.4 eV and stays, and is assumed to be taken up at every collision, which is an upper limit, as any barrier on its way in is left out. On Mo(110) its bound state already has a bond far longer than in the gas, and so is partly reacted. On SiO₂ the precursor is taken up by reacting (Mo(CO)₆ → Mo(CO)₅* + CO), at about 10^-5 s⁻¹. Its calculated uptake is at least tenfold faster on Mo(110) by all 3 methods."}}, "run_times": {"about": "Measured hours of all the calculations that this pair draws on, most of which other records share. A card is a GPU.", "programs": ["dft", "dft", "PET-MAD-S 1.6.0", "simple-dftd3 1.7"], "r²SCAN+rVV10": {"core_hours": 1767.55}, "rev-vdW-DF2": {"core_hours": 284.57}, "optB88-vdW": {"core_hours": 206.99}, "HSE06-D3(BJ)": {"core_hours": 6.89, "card_hours": 0.07}, "ωB97M-V": {"core_hours": 9.97, "card_hours": 0.14}, "searches, and other runs": {"core_hours": 568.37, "card_hours": 0.21}}}